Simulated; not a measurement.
{"material": "amorphous SiO₂/largely crystalline HfO₂ with an oxide layer of 75% Ga and 25% Nd", "family": "dipole layers between amorphous silica and largely crystalline hafnia", "design": {"dopant": "Ga", "codopant": "Nd", "share": 25}, "added_cations_1e14_per_cm2": {"Ga": 5.44, "Nd": 1.81}, "method": "Learned potentials made this structure. NEP89 quenched the two films, and PET-MAD relaxed them, and then, with every mass set to 25 u, melted the middle of the stack at 5000 K, held it at 3200 K for 4.5 ps, cooled it to 1400 K in 9 ps and then to 100 K, and relaxed it. r²SCAN in our DFT code at 500 eV (PAW, Γ point, dipole correction) then relaxed it for up to 12 steps, towards 0.12 eV/Å. Atoms tagged 0 stayed where the potentials put them, and those tagged 2 moved as one body. The undoped stacks' and crystalline oxides' values were calculated beforehand in our DFT code, with the same PAW files. A threshold shift is the vacuum step of a blank, which is the same stack with a layer of HfO₂, less this stack's. The learned potential is poor for open 4f shells, so it melted La in place of Nd, and only the DFT relaxation tells the two apart. There Nd is trivalent, with its 4f electrons held in the core, so their levels are left out of the gap.", "check_against_measurements": "This method missed its check: for six elements, differences between mean shifts were 0.32 V off, where 0.25 was allowed and predicting no change gives 0.44. That supports a large change's direction, and not its size. The other quantities are unchecked. No measured shift was compared for Ga. No measured shift was compared for Nd.", "limits": "There is no silicon channel, gate metal or fixed charge, and the layer was put at the interface by hand. The potentials have no explicit long-range electrostatics. PET-MAD's energies favour large dipoles more than r²SCAN's do, so it probably exaggerates differences between layers. The slab's free faces can set its gap. The melt's height is fixed by an assumed volume for each oxide, which the added thickness mostly repeats.", "note": "This is one small glass. Its step scatters from glass to glass by 0.6 to 1.2 V, depending on the layer, so only the mean of many is a prediction. A state's shares are as our DFT code divides it among the atoms, and another division would give other shares.", "caution": "Some of these results are doubtful; see the notes after them.", "zero_of_the_shifts": "The blank only adds HfO₂ to HfO₂, which should shift nothing, yet its vacuum step lies 0.26 ± 0.05 V from that of the stack with no layer, for an unknown cause. So the zero of these shifts is unsure by about that much, and those from the blank were mostly more negative than the measured ones. This layer's mean shift is negative from the blank and positive from the stack with no layer, so the calculation doesn't show which way it moves a threshold.", "threshold_shift_of_all_cells_V": {"mean": -0.177, "standard_error": 0.075, "cells": 128, "mean_from_the_stack_with_no_layer": 0.088}, "r2SCAN": {"vacuum_step_hafnia_less_silica_eV": -1.339, "slab_gap_eV": 4.302, "highest_filled_state_shares": {"O": 0.95, "Si": 0.0, "Hf": 0.02, "Nd": 0.01, "Ga": 0.01}, "lowest_empty_state_shares": {"O": 0.53, "Si": 0.02, "Hf": 0.2, "Nd": 0.05, "Ga": 0.2}, "threshold_shift_V": -0.337, "largest_force_left_eV_per_angstrom": 0.117, "dopants": {"Ga": {"effective_coordination_number": 4.03, "oxygen_bond_angstrom": 1.861, "share_of_its_oxygens_on_Si": 0.46, "share_of_its_oxygens_on_Hf": 0.58}, "Nd": {"effective_coordination_number": 6.84, "oxygen_bond_angstrom": 2.494, "share_of_its_oxygens_on_Si": 0.47, "share_of_its_oxygens_on_Hf": 0.73}}, "Si_O_Si_bridges": 40, "oxygens_on_one_Si": 17, "O_O_bonds": 0}, "structure_from_the_learned_potentials": {"cell_angstrom": [10.5, 10.5, 29.0], "elements": "O O O O Si O O Si Si Si O O Si O O O O Si Si O O O O O Si Si O Si O O O O O Si Si Si O Si Si Si Si O O O O O O Si O O O O O O O O O O Si Si Si O O Si O O Si O O O Si O O O Hf O O Hf O O O Hf O O Hf O Hf Hf O O O O Hf Hf Hf O O O Hf Hf O O O O O O O Hf Hf Hf Hf O O Hf Hf O O O O Hf O O Hf Hf O Hf O Hf O O O Hf O O O O O O Hf O O O O O Nd O O O Ga O O Nd O O O Ga O O Ga O Ga Ga O Ga", "tags": "01001011111001110110111010011010100000000111001001101010000100000110111021211212122221222112111221122222221111111222111112112112121212122222121111111111111111111111", "positions_angstrom": [[6.782, 2.084, 7.588], [1.365, 4.889, 10.663], [2.41, 1.189, 8.386], [6.141, 0.869, 5.349], [3.368, 4.095, 14.107], [6.708, 7.78, 6.617], [8.441, 7.92, 13.206], [10.264, 2.191, 11.03], [10.465, 4.988, 9.894], [8.959, 9.216, 12.366], [4.13, 0.286, 15.428], [4.824, 8.987, 5.469], [7.979, 6.825, 7.035], [5.52, 2.01, 12.347], [4.798, 6.015, 10.038], [9.763, 3.554, 10.323], [10.348, 5.186, 8.27], [2.346, 0.599, 9.868], [8.59, 7.359, 9.982], [9.706, 1.882, 7.991], [1.39, 1.826, 10.623], [7.804, 3.829, 17.32], [9.729, 6.316, 10.46], [5.014, 4.557, 7.785], [5.169, 0.762, 11.317], [10.426, 5.354, 6.655], [1.465, 5.712, 6.203], [3.772, 1.744, 16.158], [1.988, 9.535, 9.54], [2.702, 5.34, 8.481], [3.15, 3.191, 15.458], [10.083, 3.88, 6.098], [2.113, 1.224, 16.393], [9.359, 0.531, 8.825], [7.016, 2.098, 5.975], [4.957, 0.007, 6.077], [5.346, 5.989, 5.527], [6.513, 0.741, 8.445], [1.21, 9.049, 8.109], [5.143, 7.518, 6.137], [9.977, 2.309, 6.444], [7.192, 6.714, 10.396], [2.845, 7.737, 15.805], [4.994, 4.202, 13.873], [9.336, 6.486, 6.16], [7.905, 10.429, 8.464], [3.624, 0.725, 10.821], [2.366, 6.455, 7.354], [0.948, 1.643, 6.109], [5.392, 9.961, 12.254], [6.074, 0.953, 9.991], [7.331, 5.355, 7.224], [8.725, 5.974, 15.694], [8.602, 1.874, 5.635], [3.888, 3.563, 9.991], [1.222, 7.476, 7.899], [6.362, 3.542, 5.575], [3.753, 7.246, 7.0], [2.174, 0.802, 6.789], [5.98, 6.012, 11.159], [5.979, 4.816, 6.505], [10.334, 9.829, 8.384], [5.356, 10.391, 7.674], [4.13, 4.898, 9.102], [1.809, 9.721, 6.761], [2.704, 3.4, 12.848], [6.086, 3.476, 12.835], [3.577, 0.885, 5.969], [9.473, 0.938, 10.38], [6.373, 4.472, 11.606], [2.345, 7.173, 14.351], [8.545, 7.534, 8.355], [7.594, 5.561, 21.825], [2.289, 1.672, 19.993], [2.342, 6.68, 22.122], [8.571, 9.411, 18.797], [0.296, 1.628, 18.073], [9.344, 1.429, 22.123], [9.332, 1.843, 20.094], [7.592, 8.088, 21.633], [3.752, 9.764, 18.013], [4.092, 4.097, 23.222], [4.084, 2.84, 21.639], [5.842, 8.053, 23.585], [2.342, 1.432, 22.123], [9.402, 7.115, 20.055], [5.844, 6.679, 22.117], [4.091, 9.346, 23.22], [2.345, 5.246, 23.651], [9.87, 1.332, 15.471], [7.782, 1.31, 18.013], [0.589, 8.087, 21.636], [7.554, 7.944, 19.57], [4.492, 8.88, 16.328], [4.103, 2.997, 19.507], [5.845, 5.245, 23.645], [0.59, 2.838, 21.64], [5.722, 6.845, 20.023], [2.125, 0.358, 18.429], [5.843, 1.429, 22.121], [9.343, 2.802, 23.593], [2.34, 8.054, 23.591], [5.842, 10.493, 23.648], [2.343, 10.495, 23.649], [4.092, 0.314, 21.829], [7.592, 2.837, 21.637], [9.395, 4.244, 19.308], [9.284, 5.396, 17.523], [7.699, 2.884, 19.308], [0.496, 3.04, 19.549], [4.045, 8.359, 19.561], [2.38, 6.907, 19.806], [3.909, 1.897, 17.847], [0.592, 9.342, 23.22], [7.593, 9.342, 23.218], [9.343, 10.492, 23.65], [0.589, 9.541, 17.99], [5.754, 4.144, 19.236], [2.411, 4.066, 19.096], [9.367, 0.007, 17.382], [9.004, 9.271, 15.874], [7.593, 0.312, 21.831], [9.411, 7.615, 14.86], [6.503, 3.899, 15.795], [9.342, 8.05, 23.588], [0.685, 8.008, 19.443], [7.554, 6.468, 18.161], [7.594, 4.095, 23.218], [5.471, 2.252, 15.916], [9.342, 5.244, 23.647], [5.878, 1.641, 19.853], [0.593, 4.094, 23.224], [5.916, 9.327, 19.633], [5.842, 2.805, 23.589], [5.2, 5.075, 16.679], [0.593, 0.311, 21.83], [0.595, 5.559, 21.831], [2.341, 2.804, 23.595], [9.345, 6.678, 22.118], [4.084, 8.089, 21.635], [0.447, 4.107, 16.901], [4.092, 5.563, 21.83], [5.545, 8.636, 14.644], [0.378, 6.678, 17.838], [2.476, 5.651, 17.26], [4.487, 7.283, 17.846], [7.236, 3.225, 13.948], [5.548, 6.805, 12.45], [6.292, 0.249, 18.529], [10.424, 9.669, 12.978], [6.216, 9.899, 16.894], [6.461, 0.325, 14.615], [8.158, 0.072, 12.943], [8.836, 8.772, 10.79], [3.027, 7.948, 13.144], [4.801, 8.332, 12.975], [2.231, 9.411, 19.898], [10.21, 2.219, 12.62], [5.781, 5.831, 18.315], [0.744, 7.14, 14.41], [0.665, 2.383, 16.314], [2.461, 3.535, 11.079], [2.782, 5.553, 14.533], [9.837, 0.797, 13.683]]}, "structure_after_r2SCAN": {"cell_angstrom": [10.5, 10.5, 29.0], "elements": "O O O O Si O O Si Si Si O O Si O O O O Si Si O O O O O Si Si O Si O O O O O Si Si Si O Si Si Si Si O O O O O O Si O O O O O O O O O O Si Si Si O O Si O O Si O O O Si O O O Hf O O Hf O O O Hf O O Hf O Hf Hf O O O O Hf Hf Hf O O O Hf Hf O O O O O O O Hf Hf Hf Hf O O Hf Hf O O O O Hf O O Hf Hf O Hf O Hf O O O Hf O O O O O O Hf O O O O O Nd O O O Ga O O Nd O O O Ga O O Ga O Ga Ga O Ga", "tags": "01001011111001110110111010011010100000000111001001101010000100000110111021211212122221222112111221122222221111111222111112112112121212122222121111111111111111111111", "positions_angstrom": [[6.782, 2.084, 7.588], [1.358, 4.882, 10.648], [2.41, 1.189, 8.386], [6.141, 0.869, 5.349], [3.294, 4.005, 13.997], [6.708, 7.78, 6.617], [8.31, 7.89, 13.087], [10.226, 2.202, 11.011], [10.456, 5.0, 9.892], [8.849, 9.203, 12.294], [4.005, 0.173, 15.209], [4.824, 8.987, 5.469], [7.979, 6.825, 7.035], [5.478, 1.921, 12.342], [4.784, 6.031, 10.018], [9.734, 3.574, 10.315], [10.348, 5.186, 8.27], [2.313, 0.592, 9.86], [8.578, 7.341, 9.969], [9.706, 1.882, 7.991], [1.339, 1.814, 10.577], [7.7, 3.736, 17.142], [9.753, 6.345, 10.454], [5.014, 4.557, 7.785], [5.128, 0.713, 11.276], [10.426, 5.354, 6.655], [1.465, 5.712, 6.203], [3.669, 1.621, 15.968], [1.985, 9.525, 9.536], [2.702, 5.34, 8.481], [3.072, 3.104, 15.339], [10.083, 3.88, 6.098], [2.002, 1.121, 16.189], [9.359, 0.531, 8.825], [7.016, 2.098, 5.975], [4.957, 0.007, 6.077], [5.346, 5.989, 5.527], [6.513, 0.741, 8.445], [1.21, 9.049, 8.109], [5.143, 7.518, 6.137], [9.977, 2.309, 6.444], [7.21, 6.617, 10.349], [2.712, 7.646, 15.611], [4.918, 4.142, 13.755], [9.336, 6.486, 6.16], [7.905, 10.429, 8.464], [3.582, 0.747, 10.809], [2.366, 6.455, 7.354], [0.948, 1.643, 6.109], [5.332, 9.873, 12.152], [6.054, 0.955, 9.978], [7.331, 5.355, 7.224], [8.618, 5.894, 15.514], [8.602, 1.874, 5.635], [3.89, 3.553, 9.967], [1.222, 7.476, 7.899], [6.362, 3.542, 5.575], [3.753, 7.246, 7.0], [2.174, 0.802, 6.789], [5.988, 5.94, 11.11], [5.979, 4.816, 6.505], [10.334, 9.829, 8.384], [5.356, 10.391, 7.674], [4.13, 4.898, 9.102], [1.809, 9.721, 6.761], [2.644, 3.278, 12.757], [6.035, 3.413, 12.746], [3.577, 0.885, 5.969], [9.433, 0.945, 10.376], [6.328, 4.373, 11.494], [2.237, 7.065, 14.158], [8.545, 7.534, 8.355], [7.469, 5.442, 21.596], [2.179, 1.567, 19.777], [2.218, 6.561, 21.892], [8.42, 9.317, 18.58], [0.211, 1.545, 17.877], [9.22, 1.309, 21.894], [9.224, 1.722, 19.864], [7.467, 7.968, 21.404], [3.624, 9.642, 17.804], [3.968, 3.977, 22.992], [3.959, 2.72, 21.409], [5.718, 7.933, 23.355], [2.217, 1.312, 21.894], [9.282, 6.994, 19.814], [5.72, 6.559, 21.887], [3.967, 9.226, 22.99], [2.22, 5.127, 23.422], [9.738, 1.266, 15.36], [7.653, 1.22, 17.795], [0.465, 7.967, 21.406], [7.435, 7.837, 19.341], [4.368, 8.769, 16.131], [4.0, 2.876, 19.283], [5.721, 5.125, 23.416], [0.466, 2.718, 21.411], [5.594, 6.724, 19.802], [2.007, 0.241, 18.228], [5.719, 1.31, 21.892], [9.219, 2.682, 23.364], [2.215, 7.934, 23.362], [5.718, 10.374, 23.419], [2.219, 10.376, 23.42], [3.967, 0.195, 21.6], [7.467, 2.717, 21.408], [9.305, 4.135, 19.1], [9.194, 5.302, 17.326], [7.599, 2.78, 19.099], [0.4, 2.942, 19.339], [3.92, 8.243, 19.34], [2.257, 6.786, 19.565], [3.831, 1.735, 17.648], [0.468, 9.223, 22.991], [7.469, 9.222, 22.989], [9.219, 10.372, 23.42], [0.456, 9.452, 17.808], [5.654, 4.024, 19.059], [2.329, 3.949, 18.826], [9.259, -0.066, 17.194], [8.918, 9.186, 15.701], [7.469, 0.193, 21.602], [9.323, 7.53, 14.698], [6.375, 3.801, 15.656], [9.217, 7.931, 23.358], [0.567, 7.894, 19.214], [7.425, 6.354, 17.944], [7.47, 3.976, 22.989], [5.382, 2.115, 15.714], [9.217, 5.125, 23.418], [5.761, 1.514, 19.652], [0.469, 3.974, 22.995], [5.784, 9.206, 19.41], [5.717, 2.685, 23.36], [5.012, 4.908, 16.547], [0.469, 0.191, 21.601], [0.47, 5.44, 21.602], [2.217, 2.684, 23.366], [9.22, 6.558, 21.889], [3.96, 7.97, 21.406], [0.353, 4.04, 16.674], [3.967, 5.444, 21.601], [5.467, 8.541, 14.492], [0.29, 6.591, 17.598], [2.364, 5.555, 17.046], [4.361, 7.162, 17.628], [7.196, 3.204, 13.846], [5.577, 6.703, 12.422], [6.186, 0.138, 18.325], [10.321, 9.634, 12.884], [6.101, 9.792, 16.693], [6.306, 0.216, 14.468], [8.053, 0.061, 12.862], [8.748, 8.782, 10.72], [2.972, 7.792, 12.949], [4.74, 8.22, 12.834], [2.113, 9.3, 19.696], [10.169, 2.21, 12.596], [5.654, 5.713, 18.128], [0.637, 7.048, 14.163], [0.577, 2.306, 16.134], [2.432, 3.501, 11.0], [2.667, 5.447, 14.414], [9.733, 0.759, 13.586]]}, "notes_on_the_results": {"known_limit": "Where our DFT code holds a lanthanide's 4f shell in the core, it uses pslibrary's PAW files with an added f projector. That projector was set by agreement with VASP, so a repeat in VASP isn't wholly independent. "}, "run_times": ["melt and quench of 2 cells with the learned potential PET-MAD, 64 runs (164 atoms): 2,640 to 5,559 s each on 4 vCPUs (AMD EPYC, Intel Xeon).", "r²SCAN relaxation in our DFT code, 128 runs (164 atoms): 117 to 1,167 s each on 16 vCPUs (AMD EPYC, Intel Xeon).", "HSE06 single point in our DFT code, 4 runs (164 atoms): 481 to 775 s each on 16 vCPUs (AMD EPYC, Intel Xeon)."]}